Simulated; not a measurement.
{"formula": "C22H24CuN4O4", "space_group": "P-1", "property": "Bader charges", "method": {"name": "r²SCAN+rVV10, with Bader's analysis of the density", "program": "our DFT code", "known_error": "In our tests on over 100 crystals, our DFT code's and VASP's mean charges of an element differed by 0.01 e in the median, and by about 0.3 e at most, in perchlorates, where our DFT code's match a calculation with all the electrons."}, "notes": ["Sites are numbered by element in the order of the structure's list, and are given only where an element's atoms differ by 0.05 e or more.", "A Bader charge is not an oxidation state: in a salt it's usually smaller, and in an alloy it also counts how the atoms share the space.", "Our own script averages the atoms' charges, and gives any maximum of the density on a bond between two like atoms of a non-metal or metalloid to those atoms.", "The remaining notes are on the crystal's structure and ground state.", "r²SCAN binds monovalent Cu in oxides too weakly against divalent Cu and the metal, by about 0.1 eV for each Cu atom in our test against measurement. So it makes Cu₂O unstable against CuO and Cu, though the real one is stable.", "Without a U, the gap in r²SCAN+rVV10 of a compound with moments on an open d shell can be several times too narrow.", "r²SCAN+rVV10 can choose the wrong magnetic order, or give one to a crystal that really has none."], "caution": "The crystal's structure or ground state is in some doubt; see the notes after the results.", "structure": {"cell": {"a": 7.261, "b": 8.252, "c": 8.762, "alpha": 81.04, "beta": 84.85, "gamma": 73.98}, "sites": [["N", "2i", 0.2646, 0.86, 0.992], ["N", "2i", 0.4297, 0.2354, 0.9509], ["H", "2i", 0.0639, 0.7452, 0.4919], ["H", "2i", 0.1125, 0.3568, 0.539], ["H", "2i", 0.1367, 0.7337, 0.7468], ["H", "2i", 0.1794, -0.0145, 0.4884], ["H", "2i", 0.1672, 0.4782, 0.1281], ["H", "2i", 0.2346, 0.1491, 0.3541], ["H", "2i", 0.2917, 0.5791, 0.3385], ["H", "2i", 0.3052, 0.2514, 0.8947], ["H", "2i", 0.3674, 0.5196, 0.6021], ["H", "2i", 0.3681, 0.9359, 0.1814], ["H", "2i", 0.4153, 0.0069, 0.6653], ["H", "2i", 0.4661, 0.1803, 0.5397], ["Cu", "1a", 0, 0, 0], ["C", "2i", 0.0555, 0.1803, 0.7299], ["C", "2i", 0.0752, 0.2355, 0.5573], ["C", "2i", 0.2263, 0.102, 0.4778], ["C", "2i", 0.287, 0.6897, 0.7718], ["C", "2i", 0.3164, 0.4289, 0.1568], ["C", "2i", 0.3575, 0.7493, 0.8888], ["C", "2i", 0.388, 0.4851, 0.2741], ["C", "2i", 0.3964, 0.8631, 0.0857], ["C", "2i", 0.4173, 0.5721, 0.6916], ["C", "2i", 0.4235, 0.062, 0.5432], ["C", "2i", 0.4478, 0.3112, 0.0759], ["O", "2i", 0.0007, 0.045, 0.7712], ["O", "2i", 0.0938, 0.2643, 0.8243]], "relaxed_in": "r²SCAN+rVV10", "starting_structure": "a measured one from the Crystallography Open Database"}, "values": {"mean_charges_e": {"N": -1.34, "H": 0.08, "Cu": 1.16, "C": 0.33, "O": -1.25}, "charges_of_unlike_sites_e": {"N1": -1.3, "N2": -1.38, "H1": 0.02, "H2": 0.02, "H3": 0.08, "H4": 0.02, "H5": 0.1, "H6": 0.0, "H7": 0.04, "H8": 0.56, "H9": 0.04, "H10": 0.14, "H11": -0.02, "H12": -0.01, "C1": 1.68, "C2": 0.0, "C3": 0.04, "C4": 0.0, "C5": 0.0, "C6": 0.42, "C7": -0.03, "C8": 1.12, "C9": -0.04, "C10": 0.02, "C11": 0.39, "O1": -1.22, "O2": -1.29}, "mean_basin_volumes_Å3": {"N": 13.3, "H": 6.4, "Cu": 12.0, "C": 9.0, "O": 16.7}}, "ground_state": {"method": "r²SCAN+rVV10", "program": "our DFT code", "energy_above_hull_meV_per_atom": 148, "magnetic_order": "ferromagnetic", "kind_of_order_is_decided_in_this_method": false}, "notes_on_the_results": {"notes": ["The basins leave out 3% of the cell, where the density is under 0.001 electrons per bohr³.", "The remaining notes are on the crystal's structure and ground state.", "Its volume ends 6% smaller than in the measured structure from which it began. The calculation leaves out thermal and zero-point expansion.", "The magnetic order is undecided, since the lowest states are too close to rank with confidence. The spins lie 7.3 Å or more apart and hardly couple, so they would be paramagnetic at all but the lowest temperatures."]}, "run_times": {"this_property": ["Our DFT code, r²SCAN+rVV10 single point with Bader charges (55 atoms, 96 k-points, spin-polarised): 1.8 min on 16 vCPUs (AMD EPYC)."]}}